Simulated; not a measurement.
{"formula": "Ge(SO4)2·2H2O", "space_group": "P2_1/c", "property": "band gap", "method": {"name": "HSE06, without phonons or spin–orbit coupling, but for the values that name the coupling", "program": "dft"}, "notes": ["Coordinates of k are in the reciprocal axes of the conventional cell."], "structure": {"cell": {"a": 6.815, "b": 5.389, "c": 9.255, "beta": 107.67}, "sites": [["Ge", "2a", 0, 0, 0], ["H", "4e", 0.2433, 0.162, 0.4644], ["H", "4e", 0.3673, 0.1426, 0.0943], ["S", "4e", 0.2466, 0.7323, 0.2951], ["O", "4e", 0.0553, 0.646, 0.3317], ["O", "4e", 0.1668, 0.7424, 0.6221], ["O", "4e", 0.2279, 0.214, 0.0412], ["O", "4e", 0.3169, 0.5309, 0.8639], ["O", "4e", 0.4023, 0.5409, 0.3289]], "relaxed_in": "r²SCAN+rVV10", "starting_structure": "a guess, made by putting other elements into another crystal's structure, and relaxing or resizing it with learned potentials"}, "values": {"band_gap_eV": 6.45, "gap_type": "indirect", "valence_top_at": "zone-boundary point k = (0.5, 0, 0)", "conduction_bottom_at": "Γ", "least_direct_gap_eV": 6.5, "least_direct_gap_at": "Γ", "band_gap_with_spin_orbit_eV": 6.45}, "ground_state": {"method": "r²SCAN+rVV10", "program": "dft", "energy_above_hull_meV_per_atom": 0, "band_gap_eV": 5.15, "magnetic_order": "none"}, "notes_on_the_results": {"notes": ["Spin–orbit coupling doesn't change the gap in r²SCAN on this structure, and so is taken not to change HSE06's."], "on_the_method": {"known_error": "In our tests on 19 crystals other than halides to which it gave over 6 eV, HSE06 missed the measured gap, mostly an edge of absorption, by 0.65 eV on average, and was usually too narrow."}}, "run_times": {"this_property": ["HSE06 single point with band energies (34 atoms, 18 k-points, bands at 6 k-points): 19 s on 16 vCPUs (AMD EPYC).", "r²SCAN single point (34 atoms, 36 k-points): 19 s on 4 vCPUs (Intel Xeon).", "r²SCAN single point (34 atoms, 120 k-points): 7 s on 16 vCPUs (AMD EPYC).", "r²SCAN single point with band energies, 2 runs (34 atoms, 36 k-points): 11 s (bands at 75 k-points) and 11 s (bands at 21 k-points) on 16 vCPUs.", "r²SCAN+SOC single point with band energies (34 atoms, 36 k-points, with a search for the band edges over many further k-points): 18 s on 16 vCPUs (Intel Xeon).", "Together these used 19 vCPU-minutes.", "Of these, the runs added for a study of the band edges with spin–orbit coupling (methods run: r²SCAN, r²SCAN+SOC) used 14 vCPU-minutes.", "A calculation may also rest on runs that weren't added for it."]}}